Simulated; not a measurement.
{"formula": "Ca2Pt3CuSb4", "space_group": "P-4m2", "property": "Bader charges", "method": {"name": "r²SCAN, with Bader's analysis of the density", "program": "our DFT code", "known_error": "In our tests on over 100 crystals, our DFT code's and VASP's mean charges of an element differed by 0.01 e in the median, and by about 0.3 e at most, in perchlorates, where our DFT code's match a calculation with all the electrons."}, "notes": ["Sites are numbered by element in the order of the structure's list, and are given only where an element's atoms differ by 0.05 e or more.", "A Bader charge is not an oxidation state: in a salt it's usually smaller, and in an alloy it also counts how the atoms share the space.", "Our own script averages the atoms' charges, and gives any maximum of the density on a bond between two like atoms of a non-metal or metalloid to those atoms.", "Electrons between the atoms, as in an electride, count as an atom's unless the density has a maximum there.", "The values leave out spin–orbit coupling."], "values": {"mean_charges_e": {"Ca": 1.48, "Pt": -1.19, "Cu": -0.02, "Sb": 0.16}, "charges_of_unlike_sites_e": {"Pt1": -1.08, "Pt2": -1.24, "Sb1": 0.41, "Sb2": 0.42, "Sb3": -0.1}, "mean_basin_volumes_Å3": {"Ca": 15.0, "Pt": 26.8, "Cu": 16.1, "Sb": 24.4}}, "structure": {"cell": {"a": 4.527, "c": 10.932}, "sites": [["Ca", "2g", 0, 0.5, 0.2316], ["Pt", "1a", 0, 0, 0], ["Pt", "2g", 0, 0.5, 0.6317], ["Cu", "1b", 0.5, 0.5, 0], ["Sb", "1c", 0.5, 0.5, 0.5], ["Sb", "1d", 0, 0, 0.5], ["Sb", "2g", 0, 0.5, 0.8698]], "relaxed_in": "r²SCAN", "starting_structure": "a calculated one from the Alexandria database"}, "ground_state": {"method": "r²SCAN", "program": "our DFT code", "energy_above_hull_meV_per_atom": 113, "magnetic_order": "none"}, "run_times": {"this_property": ["Our DFT code, r²SCAN single point with Bader charges (10 atoms, 384 k-points): 52 s on 4 vCPUs (Intel Xeon)."]}}